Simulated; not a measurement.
{"formula": "InGaO3", "space_group": "P6_3/mmc", "property": "point defect", "of": {"defect": "Sn on In's site"}, "method": {"name": "HSE06 supercell at one k-point, with the atoms relaxed from where r²SCAN left them after a search in PBEsol, and corrected for its size, with r²SCAN's changes of energy in a larger supercell of 190 atoms", "program": "VASP 6.6.1, with our DFT code for the band gap and the permittivities, and pydefect 0.10.1 for the correction", "known_error": "Twenty donors' levels were 0.13 eV from measured ones on average, but the eight deeper than 0.1 eV were 0.3 off and the worst 1.2; those tests had no larger supercell and no relaxation in the hybrid."}, "notes": ["Charges from +1 to −1 were calculated, in a supercell of 90 atoms whose images lie 10.0 Å apart. There, at one mean-value k-point, away from Γ, VASP relaxed nine defect structures with PBEsol, and then, with r²SCAN, the best at each charge that the defect held. A relaxation stops, often at its first step in the second functional, once it is predicted to gain under 4 meV more in the first or 8 meV in the second, and that gain is counted. One that runs out of steps may have up to 50 meV left. The size correction (after Kumagai and Oba) uses a static permittivity of 9.6 to 16.1 by axis.", "Only the nearest neighbours are listed, so longer bonds may be left out.", "The remaining notes are on the crystal's structure and ground state.", "The gap of an oxide of Zn, Cd, In or tetravalent Sn in r²SCAN is often half the real one."], "caution": "Some of these results are doubtful; see the notes after them.", "structure": {"cell": {"a": 3.321, "c": 12.045}, "sites": [["In", "2a", 0, 0, 0], ["Ga", "2c", "1/3", "2/3", 0.25], ["O", "2b", 0, 0, 0.25], ["O", "4f", "1/3", "2/3", 0.0875]], "relaxed_in": "r²SCAN", "starting_structure": "a measured one from the Crystallography Open Database"}, "values": {"host_band_gap_eV": 3.28, "stable_charges": [1, 0], "transition_levels": [{"charges": "+1/0", "above_valence_band_eV": 3.25, "below_conduction_band_eV": 0.02, "kind": "shallow donor"}]}, "ground_state": {"method": "r²SCAN", "program": "our DFT code", "energy_above_hull_meV_per_atom": 0, "magnetic_order": "none"}, "notes_on_the_results": {"notes": ["VASP then relaxed the perfect cell and two of the defect's structures in HSE06, on the same lattice. The perfect cell's atoms hardly moved. The valence-band top is the perfect cell's highest level, moved by r²SCAN's step from its k-point to the true top, and the gap of 3.3 eV is HSE06's by our DFT code.", "With r²SCAN, VASP also relaxed the states that are stable or nearly so in a larger supercell, of 190 atoms whose images lie 13.8 Å apart, and corrected them likewise. That changed their energies by 0.00 eV at +1. HSE06 wasn't run in that cell, and its energies at those charges are given the same changes.", "As the Fermi level rises through the gap, the defect's charge goes from +1 to 0. (+1/0) is shallow: no deeper state of its electron was found, and a hydrogen-like model with a calculated band mass of 0.23 free-electron masses binds it by roughly 0.024 eV. No negative state was found to be stable in the gap.", "Counting from the valence-band top, the study from r²SCAN's energies, in the same gap, has (+1/0) shallow, about 0.024 eV from the conduction-band bottom by a hydrogen-like model.", "At a charge of +1, it has 6 O at 2.09 Å, where In had 6 O at 2.19 Å.", "In HSE06 some of the charge is in a band at a charge of 0, so that state is left out.", "The defect's own relaxation in HSE06 gained 0.01 eV at +1.", "At a charge of −1 the extra electrons spread widely from each of the search's usual starting structures that settled in PBEsol, whose conduction band lies too low. So three distorted starting structures were relaxed again at a k-point where that band lies 1.38 eV higher. None gave a settled structure with those electrons localised in the gap. A DX centre isn't ruled out.", "These further numbers aren't settled. A state at a charge of 0 isn't counted, since some of the charge is in a band. If it is counted, then by HSE06's own states, at +1 and 0, (+1/0) lies 0.50 eV inside the conduction band. The energy of so spread an electron depends on the cell. At its one k-point, the perfect crystal's lowest empty level lies 0.85 eV above the conduction-band bottom, and the electron gains up to 0.13 eV by exchange with itself.", "A shallow level's depth isn't the hybrid's own, since the model takes its mass and permittivity from the study in r²SCAN. HSE06 often makes so wide a gap too narrow, by a few tenths of an eV or, in the widest, by over 2 eV, so levels may lie further from one edge or both than is given, and one just inside the true gap may be missed."]}, "run_times": {"this_property": ["Our DFT code, r²SCAN single point (10 atoms, 98 k-points): 6 s on 4 vCPUs (Intel Xeon Platinum 8259CL).", "Our DFT code, HSE06 single point with band energies (10 atoms, 98 k-points, bands at 5 k-points): 22 s on 16 vCPUs (AMD EPYC).", "Our DFT code, r²SCAN single point with band energies (10 atoms, 243 k-points, bands at 4 k-points): 4 s on 4 vCPUs (AMD EPYC 9R05).", "Our DFT code, r²SCAN DFPT Γ-point phonons, permittivity and Born charges with their ground state (10 atoms, 192 k-points, further k-points of its own for the field's response): 4 s on one H100 GPU.", "pydefect, finite-size charge corrections, 11 runs: 2 to 17 s each on 4 vCPUs (AMD EPYC), summing to 37 s.", "Its runs, timed or not, include those on the perfect crystal, and the semilocal search for the defect's structures."]}}